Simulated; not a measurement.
{"formula": "Tl2CrNp2S6", "space_group": "C2/m", "property": "magnetic ground state among collinear orders", "method": {"name": "r²SCAN+rVV10", "program": "dft", "known_error": "On compounds of Ce, Yb and the actinides in our tests, it told rightly whether a magnet has a net moment or is an antiferromagnet in 29 of 41, and gave moments to 30 of 43 that have no magnetic order."}, "notes": ["The moments are spins alone, and a site's is that within a sphere whose radius is about 0.4 of its atom's shortest bond.", "A label such as S1 counts that element's sites, in the structure's order.", "A partly filled 5f shell has several states in r²SCAN, and a calculation can end in one that is up to 0.1 eV per atom above the lowest, with another gap and another ranking of the magnetic orders.", "The moments on neptunium are the spins alone, without the orbital moment, which opposes the spin and is usually as large or larger. The real moments on neptunium, and their order, may be quite different, or they may vanish.", "r²SCAN puts the filled 5f levels of neptunium too high and the empty ones too low, so the real gap may be much wider than r²SCAN's. The ground state leaves out spin–orbit coupling, which may narrow or close its gap."], "caution": "Some of these results are doubtful; see the notes after them.", "values": {"magnetic_order": "ferromagnetic", "kind_of_order_is_decided_in_this_method": true, "net_moment_μB_per_formula_unit": 10.0, "magnetisation_T": 0.4, "site_moments_μB": {"Cr": 2.88, "Np": [3.5, 3.08], "S1": -0.07, "S2": -0.07}, "list_of_orders": [{"order": "parallel spins", "energy_meV_per_magnetic_atom": 0}, {"order": "spins opposed in none of the Cr–Np pairs at 3.79 Å, none at 3.84 Å, none of the Np–Np pairs at 3.87 Å and all at 7.74 Å", "energy_meV_per_magnetic_atom": 1.0}, {"order": "spins opposed in none of the Cr–Np pairs at 3.79 Å, all at 3.84 Å, none of the Np–Np pairs at 3.87 Å and all at 7.74 Å", "energy_meV_per_magnetic_atom": 15.3}, {"order": "spins opposed in all of the Cr–Np pairs at 3.79 Å, none at 3.84 Å, half of the Np–Np pairs at 3.87 Å and half at 7.74 Å", "energy_meV_per_magnetic_atom": 27}, {"order": "Cr opposed to Np (spins opposed in all of the Cr–Np pairs at 3.79 Å, all at 3.84 Å, none of the Np–Np pairs at 3.87 Å and none at 7.74 Å)", "energy_meV_per_magnetic_atom": 28}]}, "structure": {"cell": {"a": 6.765, "b": 11.485, "c": 7.779, "beta": 107.26}, "sites": [["Tl", "4g", 0, 0.1729, 0], ["Cr", "2c", 0, 0, 0.5], ["Np", "4h", 0, 0.3321, 0.5], ["S", "4i", 0.2339, 0, 0.307], ["S", "8j", 0.2217, 0.1524, 0.6913]], "relaxed_in": "r²SCAN+rVV10", "starting_structure": "a calculated one from the Alexandria database"}, "ground_state": {"method": "r²SCAN+rVV10", "program": "dft", "energy_above_hull_meV_per_atom": null}, "notes_on_the_results": {"notes": ["By their coarse meshes of k-points, the list's energies can be several meV off.", "This is the lowest state found from 21 collinear starts. The list's distances and energies, per Cr or Np atom, are from rougher runs with fewer k-points, on the structure relaxed from parallel spins. With the full k-points, and relaxed only where that promised a gain, the best other state lies 1.1 meV per Cr or Np atom higher. The list leaves out further states, from +16.3 up.", "An order of the f orbitals shifts atoms by up to 0.05 Å, which is averaged out in the structure that is given. Before that averaging, half of Np has 6 S (2 at 2.75, 2 at 2.76 and 2 at 2.80 Å) and half has 6 S (2 at 2.69, 2 at 2.70 and 2 at 2.72 Å).", "The d and f electrons can settle in several states here, and a plain start needn't reach the lowest. So after a first relaxation and search of the magnetic orders, the DFT code searched for it, on coarse settings and with no symmetry imposed. The r²SCAN+rVV10 structure and order were then found again, starting from that search's orbitals, which may have less symmetry than the structure that is given. A lower state may still exist, as in a larger cell. The starts and orders that this record tells of are the second search's. Each search of the orbitals was also tried with a negligible U, of 10⁻⁶ eV, which can change where it ends. The crystal isn't compared with competing phases, since their orbitals weren't searched in that way. The ground state wasn't run with spin–orbit coupling, since such a run can't be started from chosen orbitals here."]}}